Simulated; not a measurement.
{"formula": "Y5Sc4Ir4", "space_group": "I4/m", "property": "optical response and colour of a metal", "method": {"name": "r²SCAN", "program": "dft", "known_error": "In our tests on 21 metals, its reflectance near 633 nm missed the measured one by 4 percentage points in the median, but by 19 to 28 in copper, TiN and AuAl₂, and in an earlier test by 38 in VN."}, "notes": ["The spectrum is that of independent particles, without local fields or spin–orbit coupling. The free electrons' damping isn't calculated, but taken as 0.1 eV. The transitions between bands are smeared by 0.1 eV, and their lifetimes, which would smooth peaks and dips, are left out.", "A reflectance is a flat surface's at normal incidence, and the colour is that of its mirror reflection in daylight. They and ε are means over polarisations. The film is free-standing and has that mean ε, and the sunlight is AM1.5G. The sphere is far smaller than the wavelength, and a value for a range is a mean over photon energy. The dip is the lowest clear local minimum from 390 to 750 nm, and its place is only rough.", "The lowest plasmon is taken as the first energy at which ε₁ rises through zero with an ε₂ under 2, or under 5 if that zero is sharp. The strongest peak of energy loss can lie far higher. Over 8 eV ε₁ often grazes zero, so the plasmon can be many eV wide, and another zero could have counted. Its energy hasn't been tested against measurement."], "structure": {"cell": {"a": 11.862, "c": 4.196}, "sites": [["Y", "2a", 0, 0, 0], ["Y", "8h", 0.3093, 0.3701, 0], ["Sc", "8h", 0.1086, 0.5945, 0], ["Ir", "8h", 0.0724, 0.2557, 0]], "relaxed_in": "r²SCAN", "starting_structure": "a calculated one from the Alexandria database"}, "values": {"unscreened_plasma_energy_of_free_electrons_eV": 2.03, "least_unscreened_plasma_energy_over_polarisations_eV": 1.86, "polarisation_of_plasmon_and_onset": "along c", "lowest_plasmon_eV": 13.02, "interband_onset_eV": null, "reflectance_percent": {"450 nm": 48, "550 nm": 44, "633 nm": 50, "650 nm": 51}, "permittivity_at_633_nm": {"ε1": 0.02, "ε2": 16}, "dip_in_reflectance": {"wavelength_nm": 520, "reflectance_percent": 43}, "interband_ε2": {"0.5 eV": 68, "0.75 eV": 44, "1 eV": 28, "1.25 eV": 24, "1.5 eV": 22, "2 eV": 15, "3 eV": 16, "5 eV": 8.8}, "colour_CIELAB": {"L*": 73, "a*": 5, "b*": -3, "C*": 6}, "sunlight_absorbed_by_an_opaque_piece_percent": 47, "daylight_through_a_10_nm_film_percent": 31, "width_of_hyperbolic_range_eV": 0.0, "absorption_of_a_small_sphere_in_water_um2_per_um3": {"400 to 700 nm": 15, "700 to 1350 nm": 6.1}, "mean_interband_ε2_from_800_to_2500_nm": 34}, "ground_state": {"method": "r²SCAN", "program": "dft", "energy_above_hull_meV_per_atom": 70, "magnetic_order": "none"}, "notes_on_the_results": {"notes": ["The free electrons' plasma energy is 2.03 eV (1.9 across c and 2.3 along c). The plasmon is given for light polarised along c, where the crystal conducts best. That polarisation's ε₁ first rises through zero at 1.23 eV, but with an ε₂ of 22 that is too damped to count as a plasmon. The lowest zero that is sharp, or has little loss, is the plasmon at 13.02 eV.", "For light polarised along c, the ε₂ of the transitions between bands is already over 1 at 0.3 eV, the lowest energy that is looked at, so no onset is given. A clear window, in which it stays under 1 just above the plasmon, is looked for only where the plasmon lies under 5 eV.", "The absorption of a small sphere of it in water has no strong, clear peak between 0.5 and 5 eV, but rises to 61 μm² per μm³ by 5 eV. The sphere's plasmon needs ε₁ near −3.5 and a small ε₂.", "From 2.97 eV to 3.35 eV, ε₁ is negative for one polarisation and positive for another, and that is the widest of several such stretches. But to count as hyperbolic it has to be larger in size than ε₂ in both, and no such range is 0.05 eV wide. Within that stretch it comes nearest at 3.01 eV, where ε is −0.55 + 15i across c and 0.62 + 16i along c."]}, "run_times": {"this_property": ["r²SCAN single point with independent-particle optics (13 atoms, 324 k-points, 162-point k-mesh for the optics, 233 bands, k·p interpolation between the k-points): 42 s on 16 vCPUs (AMD EPYC)."]}}